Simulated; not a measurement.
{"step": "Ti(CH3)2* + H* → Ti(CH3)* + CH4*", "face": "C54-TiSi₂(111)", "about": "Part of a network of reactions for the thermal atomic layer deposition of TiSi2 on itself. The slab was cut from the crystal at rev-vdW-DF2's lattice (a = 4.805, b = 8.267, c = 8.541 Å), and is 6.9 Å thick, with its lowest 42% of atoms held and Si outermost. In rev-vdW-DF2 it had the lowest surface energy of 26 endings of 9 low-index faces that aren't polar, each in its smallest cell, at chemical potentials midway between those of the film's equilibria with its two neighbouring solids. In rev-vdW-DF2's tests of this slab with Cl, CO and an adatom, a finer k-mesh than the energies' moved an energy of adsorption by up to 0.01 eV (1.1%), a wider cell (where the site was the same) by 0.006 eV (0.5%), and more held layers by 0.04 eV (3.5%), where the percentages are of those energies' mean size. The film is taken to be this form of the crystal, though it may grow in another, or be amorphous.", "method": "Plane-wave PAW DFT in our DFT code. rev-vdW-DF2 made the structures and vibrations, from starts that learned potentials proposed, and r²SCAN+rVV10, optB88-vdW and RPBE are single points on those structures. optB88-vdW is close kin to rev-vdW-DF2, so their agreement shows little, and RPBE has no dispersion, so it binds large fragments too weakly. A star marks what is adsorbed. Each fragment is alone in its cell on a clean face, where a film that grows is crowded and rough. Energies are electronic, with no zero-point energy unless they say so. The slab is Ti24Si48, with its lowest 30 atoms held, in a cell of 1.36 nm² by 25 Å, with a dipole correction. Its k-mesh is 2×2 shifted for structures and 3×3 for energies, which are extrapolated from a Gaussian smearing of 0.2 eV. Each energy had a search for lower electronic states. rev-vdW-DF2's also tested for a magnet, and the other methods have spin only where it found one. Wavenumbers are with the slab held still, so by the reduced mass the stretch of a bond to one of its atoms is too low, by up to about half where that atom is much the lighter. Reactants and products are each at their lowest found, and apart, from runs that aren't among those timed here. Atoms count as bonded within 1.22 times the sum of their covalent radii plus 0.1 Å, and hollows of different stacking aren't told apart.", "search": "The learned potential PET-MAD began 18 scans and 40 guesses with the bonds half made, and refined the lowest, which it also tried at 24 other places. Another learned potential climbed from 32 copies of the lowest tops. DFT tried 4 of the lowest paths, and a lower one may exist. Moves between sites and conformers are taken to be faster than the step. One calculator jumped between all these structures, which is the likely cause of any warning on its trajectory's energy.", "known_errors": ["Against 15 barriers of small molecules on Ru, Rh, Ir and NiAl, derived from measurements (three are those of functionals that match molecular beams, one of them RPBE), the mean absolute error was 0.41 eV (46% of the mean size) in rev-vdW-DF2, 0.50 (55%) in r²SCAN+rVV10, 0.35 (39%) in optB88-vdW and 0.16 (18%) in RPBE. On average rev-vdW-DF2 put the 7 from the gas 0.56 eV (77%) too low, the 5 splittings on the surface 0.29 eV (31%) too low and the 3 recombinations 0.28 eV (22%) too high. In rev-vdW-DF2, 29 differences between them of over 0.2 eV (0.87 on average) were 58% off, and 86% had the right sign. So rev-vdW-DF2 missed our pass mark (0.2 eV and 25%, with differences under 50% off and 85% right in sign). RPBE met it. Trends between faces are barely tested. No measured case had a halogen, a precursor or a large ligand, or was on Mo or a silicide.", "In all 26 whole reactions that were checked against tabulated enthalpies (of metal halides, carbonyls and RuO₄), all four methods put the way from the gaseous precursor to the film too far uphill, by a mean 1.6 to 1.9 eV a molecule (47% to 57% of the mean size). Their spread doesn't show this error, and how it's shared among the steps is unknown.", "A random 162 steps were searched again on PET-MAD alone, about three times as hard and from another seed. In rev-vdW-DF2 its top was over 0.1 eV lower (about 14% of a typical barrier) in 24, and that much higher in 11. Only 10 of the lower ones were converged saddles that lead to the products, and those were at most 0.5 eV lower.", "As a test of the program alone, VASP made r²SCAN+rVV10 single points on the same structures for 1099 steps of smaller fragments without spin. Its barriers differed from our DFT code's by a mean 0.004 eV (0.6% of their mean size), and by at most 0.03."], "outcome": "The top is a saddle that was converged on DFT's forces, with a negative curvature along its mode. DFT relaxations from its two sides gave the structures before and after it. Those could stop at 0.05 eV/Å, so either may be a shelf and no true minimum.", "top_above_the_reactants_eV": {"r²SCAN+rVV10": 0.89, "optB88-vdW": 0.91, "RPBE": 0.74}, "reaction_energy_eV": {"rev-vdW-DF2": -0.53, "r²SCAN+rVV10": -0.49, "optB88-vdW": -0.52, "RPBE": -0.89, "range": "0.40 eV, 66% of their mean size (0.04 eV without RPBE)", "signs": "agree"}, "rates": {"about": "By transition-state theory, at kT/h over the highest in free energy of the top and the two sides, with no tunnelling, diffusion or count of equivalent paths. Where two fragments meet, a constant is per site, and is to be multiplied by both coverages. The adsorbate's atoms vibrate harmonically on a rigid slab, with imaginary modes and those under 50 cm⁻¹ raised to that, which understates the entropy of what is loosely bound.", "°C": [200, 300, 400], "forward": {"rev-vdW-DF2_zero_point_change_to_the_top_eV": -0.06, "rev-vdW-DF2_prefactor_over_the_top_at_300_°C_per_s": "2.6e+13", "log10_rate_constant_per_s": {"rev-vdW-DF2": [4.8, 6.4, 7.5], "r²SCAN+rVV10": [4.5, 6.1, 7.2], "optB88-vdW": [4.3, 5.9, 7.1], "RPBE": [6.1, 7.4, 8.4], "range": [1.8, 1.5, 1.3], "range_without_RPBE": [0.5, 0.5, 0.4]}}, "backward": {"rev-vdW-DF2_zero_point_change_to_the_top_eV": -0.12, "rev-vdW-DF2_prefactor_over_the_top_at_300_°C_per_s": "1.1e+10", "log10_rate_constant_per_s": {"rev-vdW-DF2": [-3.4, -1.1, 0.5], "r²SCAN+rVV10": [-3.4, -1.1, 0.6], "optB88-vdW": [-3.9, -1.5, 0.2], "RPBE": [-5.9, -3.2, -1.3], "range": [2.5, 2.1, 1.9], "range_without_RPBE": [0.5, 0.4, 0.4]}}}, "in_rev-vdW-DF2": {"apart": {"Ti(CH3)2*": "Ti to 4 Si and 1 Ti; C to 1 Si", "H*": "H to 1 Si and 1 Ti", "Ti(CH3)*": "Ti to 4 Si and 2 Ti", "CH4*": "no bond to the slab"}, "along_the_path": {"before": {"eV_against_the_top_on_the_structures_mesh": -0.59, "parting_Ti1–C6_Å": 2.13, "forming_C6–H10_Å": 2.5, "bonded": "Ti to 4 Si and 1 Ti; C to 1 Si; H to 1 Si"}, "top": {"eV_against_the_top_on_the_structures_mesh": 0.0, "parting_Ti1–C6_Å": 2.22, "forming_C6–H10_Å": 1.65, "bonded": "Ti to 4 Si and 1 Ti; H to 1 Si"}, "after": {"eV_against_the_top_on_the_structures_mesh": -1.38, "parting_Ti1–C6_Å": 4.7, "forming_C6–H10_Å": 1.1, "bonded": "Ti to 4 Si and 2 Ti"}}, "at_the_top": {"bonds_to_the_slab_Å": {"Ti1–Si(s)": [2.55, 2.71, 2.79, 3.12], "Ti1–Ti(s)": [2.93], "H10–Si(s)": [1.81]}, "own_bonds_Å": {"Ti1–C2": 2.11, "Ti1–C6": 2.22, "Ti1–H10": 1.79}, "bader_charge_e": 0.39, "bader_charges_e": {"Ti1": 1.43, "C2": -0.45, "C6": -0.34}, "work_function_eV": {"clean": 4.68, "with_it": 4.56}, "d_band_centre_of_the_bonded_atoms_when_clean_eV": 1.04, "largest_move_of_a_slab_atom_Å": 0.23, "wavenumbers_cm-1": "793i 66 76 86 107 139 174 192 198 220 359 385 430 450 542 735 845 1091 1135 1341 1363 1372 1393 1551 2860 2872 2943 2996 3025 3047", "structure_Å": "Ti1 0.00 0.00 1.06; C2 1.18 0.95 2.53; H3 0.41 1.46 3.13; H4 2.00 1.65 2.34; H5 1.58 0.10 3.12; C6 -1.23 -0.98 2.63; H7 -2.09 -1.62 2.43; H8 -1.43 -0.35 3.51; H9 -0.35 -1.62 2.85; H10 -1.71 0.17 1.55; Ti(s) -0.32 -0.03 -1.86; Si(s) 1.51 1.55 -0.57; Si(s) -1.31 -2.25 -0.67; Si(s) -2.01 1.29 0.17; Si(s) 1.00 -2.40 0.06"}}, "run_times": ["a search for a fragment's poses with the learned potential PET-MAD (81 atoms): 482 s on 16 vCPUs (AMD EPYC).", "a search for a step's saddles with the learned potential PET-MAD (82 atoms): 1,523 s on 16 vCPUs (AMD EPYC).", "rev-vdW-DF2 search for a saddle and its ends in our DFT code, with the learned potential PET-MAD choosing the steps, 2 runs (82 atoms): 508 to 2,549 s each on 16 vCPUs (AMD EPYC).", "rev-vdW-DF2 relaxation of a slab in our DFT code (72 atoms): 25 s on 16 vCPUs (AMD EPYC).", "rev-vdW-DF2 single point on a slab in our DFT code, with a search for lower electronic states, 3 runs (72 to 82 atoms): 14 to 272 s each on 16 vCPUs (AMD EPYC).", "r²SCAN+rVV10 single point on a slab in our DFT code, with a search for lower electronic states, 2 runs (72 to 82 atoms): 85 to 115 s each on 16 vCPUs (AMD EPYC).", "optB88-vdW single point on a slab in our DFT code, with a search for lower electronic states, 2 runs (72 to 82 atoms): 27 to 75 s each on 16 vCPUs (AMD EPYC).", "RPBE single point on a slab in our DFT code, with a search for lower electronic states, 2 runs (72 to 82 atoms): 19 to 89 s each on 16 vCPUs (AMD EPYC, Intel Xeon).", "searches for saddles and their ends with a learned potential, and not DFT (82 atoms): 7 s on one shared H100.", "rev-vdW-DF2 force constants of an adsorbate by finite differences in our DFT code, 2 runs (82 atoms): 358 to 467 s each on 16 vCPUs (AMD EPYC)."]}